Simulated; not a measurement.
{"material": "amorphous SiO₂/largely crystalline HfO₂ with an oxide layer of 75% Eu and 25% U", "family": "dipole layers between amorphous silica and largely crystalline hafnia", "design": {"dopant": "Eu", "codopant": "U", "share": 25}, "added_cations_1e14_per_cm2": {"Eu": 5.44, "U": 1.81}, "method": "Learned potentials made this structure. NEP89 quenched the two films, and PET-MAD relaxed them, and then, with every mass set to 25 u, melted the middle of the stack at 5000 K, held it at 3200 K for 4.5 ps, cooled it to 1400 K in 9 ps and then to 100 K, and relaxed it. r²SCAN in VASP at 420 eV (PAW, Γ point, dipole correction) then relaxed it for up to 12 steps, towards 0.12 eV/Å. Atoms tagged 0 stayed where the potentials put them, and those tagged 2 moved as one body. A threshold shift is the vacuum step of a blank, which is the same stack with a layer of HfO₂, less this stack's. The learned potential is poor for open 4f shells, so it melted Y in place of Eu, and only the DFT relaxation tells the two apart. There Eu is trivalent, with its 4f electrons held in the core, so their levels are left out of the gap. Our DFT code has no PAW file of Eu, Gd or Yb with 4f in the core, so VASP calculated these cells. The undoped ones are our DFT code's.", "check_against_measurements": "This method missed its check: for six elements, differences between mean shifts were 0.32 V off, where 0.25 was allowed and predicting no change gives 0.44. That supports a large change's direction, and not its size. The other quantities are unchecked. No measured shift was compared for Eu. No measured shift was compared for U.", "limits": "There is no silicon channel, gate metal or fixed charge, and the layer was put at the interface by hand. The potentials have no explicit long-range electrostatics. PET-MAD's energies favour large dipoles more than r²SCAN's do, so it probably exaggerates differences between layers. The slab's free faces can set its gap. The melt's height is fixed by an assumed volume for each oxide, which the added thickness mostly repeats.", "note": "This is one small glass. Its step scatters from glass to glass by 0.6 to 1.2 V, depending on the layer, so only the mean of many is a prediction. A state's shares are of its weight inside VASP's PAW spheres, and another division would give other shares.", "zero_of_the_shifts": "The blank only adds HfO₂ to HfO₂, which should shift nothing, yet its vacuum step lies 0.26 ± 0.05 V from that of the stack with no layer, for an unknown cause. So the zero of these shifts is unsure by about that much, and those from the blank were mostly more negative than the measured ones.", "threshold_shift_of_all_cells_V": {"mean": -0.337, "standard_error": 0.071, "cells": 123, "mean_from_the_stack_with_no_layer": -0.099}, "r2SCAN": {"vacuum_step_hafnia_less_silica_eV": -2.415, "slab_gap_eV": 0.875, "highest_filled_state_shares": {"Si": 0.01, "O": 0.94, "Hf": 0.0, "Eu": 0.06, "U": 0.0}, "lowest_empty_state_shares": {"Si": 0.0, "O": 0.05, "Hf": 0.01, "Eu": 0.0, "U": 0.94}, "threshold_shift_V": 0.482, "largest_force_left_eV_per_angstrom": 0.46, "dopants": {"Eu": {"effective_coordination_number": 4.82, "oxygen_bond_angstrom": 2.269, "share_of_its_oxygens_on_Si": 0.67, "share_of_its_oxygens_on_Hf": 0.37}, "U": {"effective_coordination_number": 5.09, "oxygen_bond_angstrom": 2.047, "share_of_its_oxygens_on_Si": 0.45, "share_of_its_oxygens_on_Hf": 0.45}}, "Si_O_Si_bridges": 37, "oxygens_on_one_Si": 22, "O_O_bonds": 0}, "structure_from_the_learned_potentials": {"cell_angstrom": [10.5, 10.5, 29.0], "elements": "Si O O O O Si Si O O O Si O Si O O Si Si O Si Si O O O O O O O Si O O Si O O O O O O O Si O Si Si O O Si O Si O O O O Si O O O O Si O O O Si O O Si O O Si O O Si Si Si O Hf Hf O O O O O O O O Hf O Hf O O O O O Hf O Hf O Hf O O O O O Hf Hf O O Hf Hf O O O O O Hf Hf O O O O Hf Hf O O O O Hf Hf O O O O Hf Hf O O Hf Hf O Hf Hf O O O Hf O O O Eu O O O Eu O O Eu O O U O Eu O O Eu O O U O Eu", "tags": "00000101101101110010101010110010110000110110010101101101111000011010010022122212111111222121212112212111221211122211112212211211122222211221221111111111111111111111111", "positions_angstrom": [[2.89, 8.423, 5.581], [7.888, 6.806, 5.93], [8.286, 2.009, 6.908], [9.665, 8.575, 5.433], [4.387, 8.602, 5.006], [0.318, 5.456, 16.39], [6.776, 9.222, 8.463], [2.262, 0.956, 9.548], [3.581, 1.015, 18.083], [8.072, 8.752, 7.599], [2.823, 0.491, 13.76], [7.38, 6.004, 10.197], [1.938, 3.24, 6.648], [6.929, 0.417, 8.995], [1.354, 5.699, 17.586], [8.889, 5.701, 9.75], [1.843, 8.073, 8.122], [3.144, 2.26, 6.169], [7.154, 9.338, 11.357], [1.388, 6.0, 6.123], [6.731, 2.712, 10.579], [4.971, 0.527, 5.416], [0.003, 7.909, 13.431], [1.742, 9.541, 5.224], [7.077, 3.489, 18.151], [8.966, 5.626, 8.118], [9.973, 6.783, 10.205], [6.812, 2.677, 14.982], [0.643, 9.047, 7.581], [0.4, 2.81, 6.344], [10.034, 3.286, 11.497], [2.182, 4.626, 5.885], [3.906, 9.592, 10.641], [4.133, 6.845, 10.403], [7.006, 9.18, 5.171], [5.868, 2.868, 5.86], [1.496, 6.551, 7.655], [10.315, 5.756, 5.826], [3.252, 8.099, 10.741], [6.568, 8.648, 9.936], [8.16, 8.385, 6.005], [7.292, 1.92, 11.919], [6.849, 6.11, 18.154], [10.125, 0.452, 5.954], [8.85, 5.644, 6.494], [0.683, 2.627, 10.546], [0.329, 9.528, 6.043], [1.953, 8.28, 9.685], [4.987, 1.571, 7.92], [9.3, 4.321, 10.517], [3.748, 7.201, 13.832], [9.874, 1.693, 6.925], [2.218, 8.092, 12.034], [4.684, 1.618, 10.299], [2.157, 7.042, 5.146], [8.74, 9.355, 11.282], [3.464, 0.662, 10.641], [5.72, 6.399, 15.019], [4.031, 10.124, 14.478], [5.635, 9.435, 7.336], [4.702, 1.822, 6.327], [6.578, 3.609, 8.222], [3.113, 8.473, 7.198], [4.615, 5.773, 13.953], [8.901, 2.184, 11.979], [1.97, 3.516, 8.233], [1.18, 2.124, 9.13], [10.328, 1.296, 8.41], [8.047, 4.34, 6.03], [6.012, 1.801, 9.205], [7.188, 3.207, 6.752], [5.518, 9.542, 5.723], [3.542, 2.048, 22.166], [0.041, 0.578, 23.56], [5.302, 2.066, 18.487], [7.037, 2.048, 22.171], [5.286, 4.535, 23.936], [5.292, 6.976, 23.987], [0.137, 7.344, 19.072], [5.293, 9.785, 23.932], [5.512, 8.621, 20.426], [9.451, 9.084, 17.645], [8.672, 8.541, 20.279], [5.385, 7.451, 18.851], [5.362, 5.856, 20.185], [0.329, 5.261, 19.875], [0.038, 4.576, 21.979], [0.036, 7.299, 22.174], [0.047, 9.827, 21.975], [9.639, 1.62, 17.6], [1.794, 9.782, 23.93], [0.071, 9.478, 19.726], [3.539, 4.576, 21.981], [3.699, 4.764, 19.756], [0.039, 2.05, 22.173], [7.103, 4.641, 19.858], [2.184, 6.092, 19.985], [3.54, 7.297, 22.177], [8.787, 4.535, 23.935], [8.771, 5.824, 19.913], [7.044, 7.295, 22.168], [3.226, 10.296, 19.771], [8.614, 7.258, 18.445], [1.429, 9.555, 18.103], [1.794, 1.724, 23.983], [3.542, 0.578, 23.558], [8.822, 3.483, 16.914], [8.786, 6.98, 23.994], [5.357, 3.287, 20.272], [9.062, 0.47, 19.83], [6.678, 2.451, 13.385], [3.546, 9.822, 21.976], [7.04, 5.829, 23.563], [8.788, 3.165, 22.462], [0.107, 3.867, 15.943], [5.555, 2.47, 15.991], [6.464, 8.444, 12.508], [1.309, 0.753, 19.948], [7.039, 0.58, 23.562], [8.789, 8.415, 22.459], [6.922, 0.774, 18.117], [1.787, 4.532, 23.935], [8.794, 9.788, 23.927], [9.321, 5.913, 16.883], [10.295, 2.143, 19.633], [1.789, 8.413, 22.459], [1.542, 3.51, 20.267], [3.93, 6.278, 18.06], [3.848, 8.831, 18.394], [5.287, 1.728, 23.989], [5.289, 3.168, 22.461], [5.293, 8.413, 22.46], [1.783, 6.974, 23.989], [7.04, 9.825, 21.978], [0.035, 5.828, 23.565], [7.042, 10.049, 19.898], [5.204, 0.619, 19.984], [1.79, 3.166, 22.459], [3.537, 5.827, 23.566], [10.112, 3.896, 18.528], [8.788, 1.728, 23.988], [7.041, 4.573, 21.98], [2.144, 7.502, 18.328], [1.94, 8.684, 20.351], [7.404, 4.136, 15.484], [7.286, 9.57, 15.576], [1.723, 3.738, 14.37], [2.94, 0.919, 12.203], [8.695, 3.174, 20.439], [2.235, 8.106, 16.137], [5.646, 8.572, 14.345], [6.997, 8.676, 18.309], [2.488, 1.711, 14.782], [0.048, 8.425, 11.188], [1.553, 9.998, 14.135], [8.128, 1.823, 15.582], [1.747, 7.824, 14.155], [4.134, 3.703, 18.099], [5.396, 4.772, 16.588], [3.75, 4.702, 14.832], [5.113, 5.173, 12.574], [5.596, 5.128, 10.49], [6.782, 0.389, 11.822], [1.022, 5.926, 14.991], [8.387, 0.058, 16.802], [0.38, 3.797, 12.766], [2.645, 10.38, 16.507]]}, "structure_after_r2SCAN": {"cell_angstrom": [10.5, 10.5, 29.0], "elements": "Si O O O O Si Si O O O Si O Si O O Si Si O Si Si O O O O O O O Si O O Si O O O O O O O Si O Si Si O O Si O Si O O O O Si O O O O Si O O O Si O O Si O O Si O O Si Si Si O Hf Hf O O O O O O O O Hf O Hf O O O O O Hf O Hf O Hf O O O O O Hf Hf O O Hf Hf O O O O O Hf Hf O O O O Hf Hf O O O O Hf Hf O O O O Hf Hf O O Hf Hf O Hf Hf O O O Hf O O O Eu O O O Eu O O Eu O O U O Eu O O Eu O O U O Eu", "tags": "00000101101101110010101010110010110000110110010101101101111000011010010022122212111111222121212112212111221211122211112212211211122222211221221111111111111111111111111", "positions_angstrom": [[2.89, 8.423, 5.581], [7.888, 6.806, 5.93], [8.286, 2.009, 6.908], [9.665, 8.575, 5.433], [4.387, 8.602, 5.006], [0.891, 5.166, 16.134], [6.776, 9.222, 8.463], [2.357, 0.887, 9.333], [4.192, 0.756, 17.956], [8.072, 8.752, 7.599], [3.058, 0.253, 13.561], [7.61, 5.922, 10.33], [1.938, 3.24, 6.648], [6.927, 0.356, 8.984], [1.955, 5.438, 17.296], [9.061, 5.584, 9.742], [1.843, 8.073, 8.122], [3.144, 2.26, 6.169], [7.46, 9.235, 11.189], [1.388, 6.0, 6.123], [6.879, 2.543, 10.497], [4.971, 0.527, 5.416], [0.412, 7.704, 13.416], [1.742, 9.541, 5.224], [7.753, 3.19, 17.943], [8.966, 5.626, 8.118], [10.226, 6.572, 10.228], [7.271, 2.379, 14.86], [0.643, 9.047, 7.581], [0.4, 2.81, 6.344], [10.172, 3.164, 11.395], [2.182, 4.626, 5.885], [4.1, 9.573, 10.338], [4.299, 6.807, 10.214], [7.006, 9.18, 5.171], [5.868, 2.868, 5.86], [1.496, 6.551, 7.655], [10.315, 5.756, 5.826], [3.47, 8.087, 10.561], [6.645, 8.552, 9.903], [8.16, 8.385, 6.005], [7.464, 1.75, 11.806], [7.457, 5.844, 17.92], [10.125, 0.452, 5.954], [8.85, 5.644, 6.494], [0.877, 2.446, 10.566], [0.329, 9.528, 6.043], [2.048, 8.231, 9.68], [4.987, 1.571, 7.92], [9.478, 4.108, 10.297], [4.113, 6.873, 13.545], [9.874, 1.693, 6.925], [2.604, 8.178, 11.983], [4.718, 1.645, 10.3], [2.157, 7.042, 5.146], [9.005, 9.464, 10.832], [3.525, 0.596, 10.446], [6.186, 6.1, 14.636], [4.299, 9.792, 14.084], [5.635, 9.435, 7.336], [4.702, 1.822, 6.327], [6.578, 3.609, 8.222], [3.113, 8.473, 7.198], [4.997, 5.459, 13.68], [9.062, 2.043, 11.874], [1.97, 3.516, 8.233], [1.236, 2.068, 9.066], [10.328, 1.296, 8.41], [8.047, 4.34, 6.03], [6.033, 1.73, 9.2], [7.188, 3.207, 6.752], [5.518, 9.542, 5.723], [4.196, 1.723, 21.884], [0.696, 0.252, 23.277], [5.925, 1.79, 18.244], [7.692, 1.722, 21.889], [5.941, 4.21, 23.654], [5.947, 6.651, 23.705], [0.742, 7.042, 18.814], [5.948, 9.459, 23.65], [6.132, 8.342, 20.167], [10.002, 8.663, 17.17], [9.314, 8.232, 20.001], [6.003, 7.174, 18.611], [5.987, 5.577, 19.924], [0.939, 4.922, 19.606], [0.693, 4.25, 21.697], [0.69, 6.974, 21.892], [0.701, 9.501, 21.693], [10.268, 1.289, 17.277], [2.449, 9.456, 23.648], [0.728, 9.147, 19.497], [4.193, 4.251, 21.699], [4.321, 4.498, 19.545], [0.694, 1.725, 21.891], [7.723, 4.349, 19.602], [2.776, 5.768, 19.711], [4.194, 6.971, 21.894], [9.442, 4.21, 23.653], [9.408, 5.487, 19.628], [7.698, 6.97, 21.886], [3.93, 9.989, 19.583], [9.228, 6.948, 18.187], [1.919, 9.197, 17.815], [2.448, 1.398, 23.701], [4.197, 0.252, 23.276], [9.409, 3.189, 16.655], [9.44, 6.654, 23.712], [6.016, 3.0, 20.024], [9.717, 0.124, 19.464], [6.905, 2.231, 13.306], [4.2, 9.496, 21.694], [7.694, 5.504, 23.281], [9.442, 2.84, 22.179], [0.681, 3.587, 15.67], [6.09, 2.138, 15.954], [7.154, 8.201, 12.405], [1.962, 0.417, 19.671], [7.693, 0.254, 23.28], [9.444, 8.09, 22.177], [7.561, 0.499, 17.862], [2.442, 4.206, 23.653], [9.448, 9.463, 23.645], [9.89, 5.573, 16.66], [10.959, 1.821, 19.347], [2.444, 8.087, 22.177], [2.16, 3.183, 20.0], [4.545, 6.019, 17.814], [4.445, 8.567, 18.165], [5.942, 1.403, 23.707], [5.943, 2.842, 22.179], [5.947, 8.088, 22.178], [2.438, 6.649, 23.707], [7.695, 9.5, 21.696], [0.689, 5.502, 23.282], [7.686, 9.757, 19.642], [5.891, 0.329, 19.746], [2.445, 2.84, 22.177], [4.191, 5.502, 23.284], [10.769, 3.547, 18.239], [9.442, 1.403, 23.706], [7.695, 4.248, 21.698], [2.74, 7.205, 18.065], [2.596, 8.374, 20.081], [7.921, 3.827, 15.308], [7.743, 9.34, 15.403], [2.172, 3.505, 13.943], [2.942, 0.696, 12.01], [9.388, 2.845, 20.169], [2.924, 7.856, 15.921], [6.07, 8.319, 14.136], [7.624, 8.403, 18.068], [2.957, 1.503, 14.593], [0.219, 8.307, 11.194], [1.816, 9.834, 14.187], [8.62, 1.512, 15.358], [2.218, 7.662, 14.025], [4.718, 3.417, 17.928], [5.875, 4.555, 16.347], [4.218, 4.425, 14.679], [5.259, 4.81, 12.265], [5.782, 5.018, 10.148], [6.956, 0.206, 11.769], [1.526, 5.723, 14.738], [8.976, -0.248, 16.551], [0.461, 3.754, 12.658], [3.174, 10.2, 16.326]]}, "run_times": ["melt and quench of 2 cells with the learned potential PET-MAD, 64 runs (167 atoms): 3,577 to 6,317 s each on 4 vCPUs (AMD EPYC, Intel Xeon).", "r²SCAN relaxation in VASP, 128 runs (167 atoms): 1,064 to 16,756 s each on 16 vCPUs (AMD EPYC, Intel Xeon).", "HSE06 single point in VASP, 4 runs (167 atoms): 1,799 to 2,546 s each on 16 vCPUs (AMD EPYC)."]}